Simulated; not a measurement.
{"material": "amorphous Hf₀.₈Zr₀.₂O₂ on 4H-SiC", "family": "amorphous insulators on GaN and silicon carbide", "design": {"channel": "4H-SiC", "host": "Hf", "guest": "Zr", "share": 0.2, "nitrogen": 0}, "what": "one cell of amorphous Hf₀.₈Zr₀.₂O₂", "formula": "Hf28Zr7O70", "method": "Quenched from the melt with the learned potential PET-MAD, which also gave the vibrations, and relaxed with its cell in r²SCAN (our DFT code). The gap with vibrations is from one snapshot, so its difference from the gap at rest is noisy. A gap is at Γ. It passes over one filled level for every 20 anions, and up to as many empty ones that are spread over fewer than ten atoms. The optical permittivity is from r²SCAN in VASP.", "check_against_measurements": {"summary": "Barriers for holes were compared with 18 photoemission values from three groups, mostly of simple oxides on GaN. A change of insulator within one group's values was 0.63 eV off, against 1.03 eV for predicting no change, but among the metal oxides alone it was hardly better than predicting no change. Barriers for electrons failed the same check (1.6 eV off, no better than no change), and oxynitrides, the interface's own dipole and the other properties are unchecked.", "properties": {"barrier for holes": {"bar": "missed, with an error in a change of 0.63 eV, where 0.5 was allowed and predicting no change gives 1.03", "least_change_taken_as_resolved": "0.65 eV"}}, "failed": {"barrier for electrons": "an error in a change of 1.63 eV, against a bar of 0.50 and 1.60 for predicting no change"}}, "known_limit": "Against 12 measured cases on GaN and SiC, ten of this method's conduction edges were within about 0.8 eV, as often high as low. MgO's was about 3 eV too low, and that of an oxide of Al and Ti 1.5 eV too high. So a change in the barrier for electrons between insulators was no better than predicting none.", "caveats": ["By our own rule, a cell is partly crystallised if its cations' strongest Bragg peak is over half a perfect crystal's. Glassy ones have 0.15 to 0.4 of it, and some lie between.", "The hybrid's gaps of these glasses can miss those of real films by about 2 eV either way. Silica's is 9.9 eV against a measured 8.9 (Afanas'ev and Stesmans, 2000), and MgO's barriers on GaN are 2.3 eV for holes and 0.1 for electrons, against a measured 1.2 and 2.8 (Supardan and colleagues, 2019)."], "quench_ps": 14.1, "partly_crystallised": false, "density_g_cm3": 8.168, "optical_permittivity_zz": 4.19, "gap_ev": {"r2scan": 4.535, "hse06": 5.639, "dielectric_dependent_pbe0": 6.297, "dielectric_dependent_pbe0_with_vibrations": 6.12}, "cations": {"Hf": {"anions_around": 6.464, "median_bond_angstrom": 2.096}, "Zr": {"anions_around": 6.429, "median_bond_angstrom": 2.114}}, "largest_force_left_ev_angstrom": 0.03, "structure_from_learned_potential": {"lattice_angstrom": [[11.125, 0.0, 0.0], [0.0, 11.125, 0.0], [0.0, 0.0, 11.125]], "sites_fractional": [["O", 0.6877, 0.0543, 0.133], ["Hf", 0.9671, 0.1446, 0.3927], ["Hf", 0.278, 0.0271, 0.2693], ["O", 0.7913, 0.8086, 0.0784], ["Hf", 0.225, 0.6012, 0.3709], ["O", 0.6431, 0.0215, 0.3647], ["O", 0.3297, 0.0822, 0.9513], ["Hf", 0.571, 0.8286, 0.7562], ["O", 0.4948, 0.2524, 0.8847], ["O", 0.8933, 0.5595, 0.7158], ["Hf", 0.7516, 0.931, 0.2464], ["O", 0.0869, 0.692, 0.2812], ["O", 0.6543, 0.7928, 0.3172], ["Hf", 0.1306, 0.1054, 0.9887], ["O", 0.1998, 0.9811, 0.108], ["O", 0.3053, 0.7072, 0.0026], ["O", 0.6795, 0.6856, 0.85], ["O", 0.3169, 0.5161, 0.511], ["O", 0.9123, 0.7105, 0.5046], ["Hf", 0.3992, 0.2446, 0.0431], ["O", 0.9711, 0.3105, 0.317], ["O", 0.0051, 0.4737, 0.1674], ["Hf", 0.3181, 0.013, 0.7762], ["O", 0.8181, 0.4059, 0.8683], ["O", 0.3948, 0.8856, 0.2014], ["O", 0.0786, 0.4337, 0.664], ["O", 0.1824, 0.9124, 0.3711], ["Zr", 0.5806, 0.1636, 0.2597], ["O", 0.8885, 0.0645, 0.2455], ["O", 0.7215, 0.9199, 0.8529], ["O", 0.6486, 0.956, 0.6397], ["Hf", 0.6949, 0.6559, 0.028], ["Zr", 0.6885, 0.3108, 0.4914], ["Zr", 0.0357, 0.6251, 0.6281], ["O", 0.5327, 0.7047, 0.1017], ["O", 0.0519, 0.3404, 0.8646], ["O", 0.4256, 0.9102, 0.6445], ["O", 0.8235, 0.1916, 0.4812], ["Zr", 0.293, 0.8719, 0.5182], ["O", 0.5942, 0.4285, 0.7999], ["Hf", 0.1264, 0.3192, 0.2113], ["O", 0.7458, 0.1698, 0.9089], ["O", 0.1534, 0.7385, 0.5175], ["O", 0.0882, 0.2134, 0.539], ["O", 0.0844, 0.5241, 0.4737], ["O", 0.0239, 0.7815, 0.0221], ["Hf", 0.0239, 0.8242, 0.4115], ["Hf", 0.4773, 0.3068, 0.7118], ["O", 0.7712, 0.389, 0.6352], ["O", 0.4075, 0.1365, 0.6698], ["Hf", 0.411, 0.5482, 0.0605], ["Hf", 0.1999, 0.4479, 0.8193], ["O", 0.2144, 0.408, 0.338], ["O", 0.7948, 0.5984, 0.2276], ["Hf", 0.8408, 0.1419, 0.0674], ["Zr", 0.7496, 0.6549, 0.4099], ["O", 0.7008, 0.2955, 0.2991], ["Hf", 0.9227, 0.3593, 0.7245], ["O", 0.903, 0.1842, 0.7124], ["O", 0.6302, 0.1908, 0.651], ["Hf", 0.145, 0.7162, 0.8982], ["Zr", 0.8338, 0.4156, 0.2574], ["O", 0.5753, 0.2569, 0.0959], ["O", 0.2177, 0.887, 0.882], ["O", 0.3863, 0.0055, 0.4281], ["Hf", 0.7549, 0.0724, 0.7497], ["Hf", 0.0433, 0.0693, 0.6592], ["O", 0.1045, 0.5427, 0.9552], ["O", 0.299, 0.3552, 0.6837], ["Hf", 0.1863, 0.378, 0.5262], ["O", 0.4589, 0.901, 0.8767], ["O", 0.5324, 0.212, 0.4376], ["Hf", 0.6547, 0.3372, 0.9503], ["Hf", 0.957, 0.4292, 0.9935], ["O", 0.5412, 0.4215, 0.5766], ["Hf", 0.482, 0.7358, 0.2749], ["Hf", 0.7122, 0.5432, 0.7233], ["Hf", 0.9493, 0.6871, 0.1557], ["O", 0.5647, 0.5988, 0.3776], ["O", 0.7798, 0.4731, 0.4216], ["O", 0.5965, 0.4983, 0.0314], ["O", 0.3773, 0.3962, 0.1381], ["Hf", 0.4815, 0.5884, 0.5395], ["O", 0.805, 0.3346, 0.0853], ["O", 0.3467, 0.615, 0.2299], ["Hf", 0.5273, 0.059, 0.5425], ["O", 0.1896, 0.6168, 0.7473], ["O", 0.1468, 0.1568, 0.2928], ["O", 0.8661, 0.5899, 0.0108], ["O", 0.377, 0.7285, 0.4345], ["Hf", 0.3444, 0.8829, 0.0215], ["O", 0.1488, 0.1114, 0.8063], ["O", 0.0033, 0.2303, 0.073], ["O", 0.8928, 0.8143, 0.2867], ["O", 0.9523, 0.0224, 0.9798], ["O", 0.4858, 0.6817, 0.6927], ["O", 0.4049, 0.1415, 0.2005], ["O", 0.2139, 0.253, 0.0603], ["Zr", 0.8944, 0.8636, 0.8962], ["O", 0.3485, 0.4603, 0.9134], ["O", 0.1945, 0.9628, 0.6419], ["O", 0.987, 0.9872, 0.493], ["O", 0.9117, 0.9695, 0.7399], ["O", 0.6772, 0.6437, 0.579], ["O", 0.003, 0.76, 0.7882]]}, "structure_after_r2scan": {"lattice_angstrom": [[10.972, 0.082, 0.044], [0.082, 11.186, -0.172], [0.044, -0.172, 11.195]], "sites_fractional": [["O", 0.6845, 0.0533, 0.1348], ["Hf", 0.9686, 0.1428, 0.3922], ["Hf", 0.28, 0.0241, 0.273], ["O", 0.7816, 0.8056, 0.0817], ["Hf", 0.2221, 0.5976, 0.3691], ["O", 0.6395, 0.0231, 0.3659], ["O", 0.3405, 0.0718, 0.954], ["Hf", 0.5751, 0.8239, 0.7429], ["O", 0.4918, 0.2566, 0.8886], ["O", 0.8845, 0.5602, 0.7113], ["Hf", 0.7481, 0.93, 0.2438], ["O", 0.0857, 0.6897, 0.2809], ["O", 0.6539, 0.7922, 0.3175], ["Hf", 0.1321, 0.092, 0.9889], ["O", 0.2054, 0.9769, 0.1108], ["O", 0.3015, 0.7086, 0.0027], ["O", 0.6758, 0.6816, 0.8439], ["O", 0.3153, 0.5158, 0.5086], ["O", 0.9078, 0.7162, 0.5041], ["Hf", 0.4019, 0.2326, 0.0463], ["O", 0.9721, 0.3082, 0.3192], ["O", 0.0138, 0.4634, 0.1673], ["Hf", 0.324, 0.0071, 0.7771], ["O", 0.8235, 0.3997, 0.8723], ["O", 0.3997, 0.8842, 0.2033], ["O", 0.0787, 0.4397, 0.6607], ["O", 0.1829, 0.9091, 0.3696], ["Zr", 0.5815, 0.1668, 0.2635], ["O", 0.8854, 0.0677, 0.245], ["O", 0.72, 0.917, 0.8458], ["O", 0.6531, 0.9611, 0.6361], ["Hf", 0.6917, 0.6565, 0.0173], ["Zr", 0.6888, 0.3128, 0.4925], ["Zr", 0.0299, 0.628, 0.6278], ["O", 0.5281, 0.7075, 0.096], ["O", 0.0606, 0.3434, 0.8601], ["O", 0.4317, 0.9084, 0.6378], ["O", 0.822, 0.1909, 0.4805], ["Zr", 0.2926, 0.8723, 0.5157], ["O", 0.599, 0.4248, 0.8061], ["Hf", 0.129, 0.3138, 0.2106], ["O", 0.7448, 0.1665, 0.9129], ["O", 0.1516, 0.7385, 0.5164], ["O", 0.0883, 0.2153, 0.5429], ["O", 0.0803, 0.524, 0.4706], ["O", 0.0166, 0.7817, 0.0189], ["Hf", 0.0223, 0.825, 0.4135], ["Hf", 0.4791, 0.309, 0.7178], ["O", 0.7748, 0.3849, 0.6354], ["O", 0.4095, 0.1343, 0.6798], ["Hf", 0.4071, 0.549, 0.0527], ["Hf", 0.2022, 0.4546, 0.8115], ["O", 0.2175, 0.4042, 0.3369], ["O", 0.8102, 0.5999, 0.2425], ["Hf", 0.8396, 0.1432, 0.0723], ["Zr", 0.7456, 0.6564, 0.4138], ["O", 0.7016, 0.2982, 0.3024], ["Hf", 0.926, 0.3609, 0.7253], ["O", 0.9014, 0.1866, 0.7123], ["O", 0.6293, 0.1956, 0.6527], ["Hf", 0.1439, 0.7187, 0.8976], ["Zr", 0.8374, 0.4168, 0.262], ["O", 0.5767, 0.2573, 0.101], ["O", 0.2139, 0.8906, 0.8889], ["O", 0.3829, 0.0093, 0.4328], ["Hf", 0.7554, 0.0745, 0.75], ["Hf", 0.0473, 0.0737, 0.6609], ["O", 0.1037, 0.5471, 0.9526], ["O", 0.3011, 0.3556, 0.6761], ["Hf", 0.1857, 0.3781, 0.522], ["O", 0.4605, 0.8905, 0.8685], ["O", 0.5298, 0.2168, 0.4431], ["Hf", 0.6565, 0.3376, 0.9555], ["Hf", 0.9625, 0.4252, 0.9948], ["O", 0.5503, 0.4351, 0.5891], ["Hf", 0.482, 0.7314, 0.2721], ["Hf", 0.7007, 0.5384, 0.7115], ["Hf", 0.9482, 0.6921, 0.1562], ["O", 0.565, 0.5981, 0.3772], ["O", 0.7772, 0.4753, 0.4275], ["O", 0.5957, 0.4997, 0.0342], ["O", 0.3624, 0.3956, 0.1163], ["Hf", 0.4754, 0.5926, 0.5385], ["O", 0.8053, 0.3367, 0.0895], ["O", 0.3463, 0.6113, 0.2274], ["Hf", 0.5287, 0.0613, 0.5424], ["O", 0.1869, 0.6214, 0.7439], ["O", 0.1466, 0.1539, 0.2964], ["O", 0.8626, 0.5849, 0.0199], ["O", 0.3756, 0.7268, 0.4315], ["Hf", 0.3513, 0.8797, 0.0218], ["O", 0.1537, 0.1106, 0.8098], ["O", 0.004, 0.2274, 0.0673], ["O", 0.8991, 0.8274, 0.2824], ["O", 0.9506, 0.0188, 0.9848], ["O", 0.4727, 0.6809, 0.6937], ["O", 0.4056, 0.1413, 0.2077], ["O", 0.2159, 0.2352, 0.0647], ["Zr", 0.8923, 0.8663, 0.8924], ["O", 0.3559, 0.4787, 0.8941], ["O", 0.1959, 0.9583, 0.6461], ["O", 0.9888, 0.9907, 0.4953], ["O", 0.9171, 0.9751, 0.7444], ["O", 0.6693, 0.6613, 0.5843], ["O", 0.9987, 0.7595, 0.7849]]}, "run_times": ["r²SCAN and HSE06 on the channel's crystal in our DFT code (8 atoms): 8 s on 16 vCPUs (Intel Xeon).", "melt, quench and vibrations of the glass with PET-MAD, 6 runs (105 atoms): 1,433 to 2,146 s each on 4 vCPUs (AMD EPYC).", "r²SCAN relaxation of the glass in our DFT code, 6 runs (105 atoms): 159 to 619 s each on 16 vCPUs (AMD EPYC, Intel Xeon).", "levels of the glass in our DFT code, once with HSE06 and twice with dielectric-dependent PBE0, 6 runs (105 atoms): 418 to 557 s each on 16 vCPUs (AMD EPYC).", "melt and quench of the insulator on the channel with PET-MAD, 10 runs (270 atoms): 1,040 to 2,399 s each on 16 vCPUs (AMD EPYC, Intel Xeon).", "r²SCAN relaxation of the stack in our DFT code, 10 runs (366 atoms): 287 to 881 s each on 16 vCPUs (AMD EPYC, Intel Xeon)."]}